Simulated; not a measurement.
{"formula": "BaSnSi3O9", "space_group": "P-6c2", "property": "barrier to an ion's migration", "of": {"ion": "Ba", "charge": 2, "mechanism": "interstitial", "path": "the easiest"}, "method": {"name": "HSE06 in a supercell, on paths from nudged elastic bands in the learned potential PET-MAD", "program": "The DFT code, with UPET 0.3.1 and ASE 3.30 for the paths", "known_error": ""}, "notes": ["The barrier is the least energy, above the lowest form of one isolated interstitial, at which the hops that were found join into an endless path. The energy to make the interstitial, its binding to other defects, and zero-point motion are left out.", "The supercell has 84 atoms and repeats every 9.9 Å, with the crystal's lattice held. The interstitial is made by adding Ba²⁺, against a uniform background charge, so no polaron goes with it. The lattice is r²SCAN's, and HSE06's own could give another barrier. The potential has no notion of charge, so its own energies may be those of another charge.", "The potential's own figures and the hops' lengths come from structures that the learned potential PET-MAD relaxed and DFT didn't. The potential was trained on r²SCAN, and has no notion of charge.", "HSE06 samples the supercell's whole zone with one special k-point.", "Within one search, any second potential only recalculates the energies, with no atom moved, and its figures aren't given here.", "The search follows a limited number of forms and hops, and can miss a lower path.", "Fixed settings of the search for hops, unless a run says otherwise: BFGS relaxes the defect's forms to 0.015 eV/Å or for 150 steps, whichever comes first. Each hop is first relaxed halfway along, in up to 5 of the roomiest ways past the atoms in between. Only hops that may bear on a barrier, and a few more, get a band, by one of those ways. Another way gets one only if its middle lies below that band's top, so a lower way can be missed. A band starts with 5 to 9 images between its ends, and has springs of 1 eV/Å² and the improved tangent. FIRE moves it to 0.3 eV/Å or for 25 steps, and then, with its top image climbing and looser limits for the others, to 0.04 eV/Å or for 80 steps. A band that passes a resting place is split there. A top image that hasn't settled is then moved on its own, by BFGS. A hop is given up if its ends relax to other places, if over 0.12 eV/Å is left on its top image, or if an atom jumps over 2.2 Å between images. In a larger cell BFGS relaxes each form and saddle to 0.01 eV/Å or for 110 steps, with a saddle kept from moving along its unstable mode, or along its band if none is found. It counts as lost there if its fastest atom's distance to one of its 4 nearest neighbours changes by over 0.3 Å. Any band still running 120 minutes into the search is stopped, and so is any relaxation at 180 minutes.", "Fixed settings of the denser bands in PET-MAD: up to 12 hops that still have no saddle, and may decide the easiest path or the barrier that was asked for, get such bands from two starts, and keep the lower. Those have 7 to 35 images between their ends, whatever number the run has set, and springs of 5 eV/Å². FIRE moves them whole for up to 250 steps, and only then do their top images climb, by BFGS. They are given up 220 minutes into the search, and in this potential the search's other two limits on time are 180 minutes longer than usual.", "Fixed settings of DFT's correction of a hop: it takes up to 10 quasi-Newton steps, which start from the potential's force constants and move no atom over 0.2 Å. They end once the next is predicted to change the energy by under 0.02 eV, or 0.06 after the last that is allowed, and that change is added. A saddle whose first forces reach 0.15 eV/Å (rms) is also tested by a step off it, if any step is left. HSE06 takes its own such steps after the semilocal functional's, from that one's geometry and force constants wherever it has settled the cell.", "The values leave out spin–orbit coupling.", "The remaining notes are on the crystal's structure and ground state.", "The gap in r²SCAN is typically 20 to 30% too narrow, by our tests."], "caution": "Some of these results are doubtful; see the notes after them.", "structure": {"cell": {"a": 6.753, "c": 9.888}, "sites": [["Ba", "2a", 0, 0, 0], ["Sn", "2c", "1/3", "2/3", 0], ["Si", "6k", 0.4479, 0.0503, 0.25], ["O", "6k", 0.4173, 0.2774, 0.25], ["O", "12l", 0.0873, 0.41, 0.1144]], "relaxed_in": "r²SCAN", "starting_structure": "a measured one from the Crystallography Open Database"}, "values": {"barrier_eV": 2.81, "path_crosses_the_crystal": "along c", "hops_calculated_in_DFT": [{"between": "form B and form B", "atoms_move_by_Å": [2.44, 2.44], "saddle_above_the_lowest_form_eV": 2.81}, {"between": "form A and form A", "atoms_move_by_Å": [3.9, 3.9], "saddle_above_the_lowest_form_eV": 2.89}], "energy_above_the_lowest_form_eV": {"form A": 0.0, "form B": 2.62}, "neighbours_of_the_ion_that_moves_farthest": {"at_the_limiting_saddle": "6 O at 2.63 to 2.70 Å and 3 Si at 3.12 Å", "nearest_other_atom_there": "Ba at 3.18 Å", "nearest_O_there_had_they_not_moved": "2.56 to 2.64 Å"}, "by_the_learned_potential_alone": {"barrier_without_size_correction_eV": null, "energies_along_the_limiting_hop_without_size_correction_eV": [2.39, 2.45, 2.57, 2.64, 2.57, 2.44, 2.39], "limiting_hop_bows_by_Å": 0.0}}, "ground_state": {"method": "r²SCAN", "program": "dft", "energy_above_hull_meV_per_atom": 0, "magnetic_order": "none"}, "notes_on_the_results": {"notes": ["As the potential relaxes it in this supercell, without DFT, the interstitial can rest in several forms. Form A is at (0.67, 0.33, 0.00), with 12 O at 2.73 to 3.01 Å and 6 Si at 3.14 Å. Form B, which is 2.38 eV higher, is at (0.00, 0.00, 0.25), with 9 O at 2.61 to 2.83 Å, 3 Si at 3.00 Å and 2 Ba at 3.19 Å.", "The search found no way from form A onto the endless path that is as low as the path itself, whose forms lie about 2.6 eV or more above that one. That difference is part of the barrier, which therefore suits interstitials that have had time to settle among their forms. One that is already on the path moves more easily.", "The barrier isn't corrected for the strain between the defect and its periodic copies, which is often worth 0.1 eV. The potential's correction, from a cell of 252 atoms (15.3 Å), wasn't applied, since its energies shift there against each other by up to 0.68 eV, which is more than strain would explain, so the cell's size may matter more than usual. With the larger cell's energies, the potential's own barrier would go from 2.64 to 2.02 eV. No elastic band was run there, and its forms and saddles were only relaxed again, so one of them may have turned into another. By a sum over point charges, the charge's interaction with its copies makes the barrier too high by about 0.8 eV divided by the static permittivity, which wasn't calculated.", "For comparison, r²SCAN by the DFT code puts the limiting saddle 2.81 eV above the same form of the interstitial, in the same supercell, where HSE06 has 2.81. r²SCAN's forces were already small for the interstitial, which it left as the potential had relaxed it.", "On the interstitial as the potential had relaxed it, HSE06 found forces of 0.11 eV/Å (rms), and took 1 step, which moved atoms by up to 0.03 Å. On the saddle as r²SCAN had relaxed it, HSE06 found forces of 0.06 eV/Å (rms), for which the change from relaxing, under 0.02 eV, was only estimated.", "Of 5 candidate hops, the potential has a finished band for 4. The search dropped 1 of the 5 beforehand, for lying over about 5 eV halfway or for sliding to another resting place. With no correction for the cell's size, it has the limiting hop's top at 2.64 eV. The lowest hop that this calculation left to the potential is one from form A to form B, in which 2 atoms move together, by 3.90 and 2.44 Å, with its top at 3.59 eV.", "HSE06's barrier was sought only for the easiest path. In the semilocal functional, the easiest path takes 2.81 eV, and joining hops into one network in all three directions takes 3.65 eV, by a calculation that rests partly on structures which only the potential relaxed.", "The potential's own barrier has no value, since the interstitial's forms shift against each other by 0.53 eV between supercells of 84 and 252 atoms. Taken as they stand, its energies give 2.64 eV in this supercell."]}, "run_times": {"this_property": ["HSE06 single point, 8 runs: from 25 s (28 atoms, 18 k-points) to 59 s (85 atoms, 1 k-point, charged cell) on 16 vCPUs (AMD EPYC), summing to 6.1 min.", "The learned potential PET-MAD, relaxations and nudged elastic bands for an interstitial's hops, then single points of the smaller cell in PET-OMat (85 atoms, at least 4 paths, minima and saddles relaxed again with 253 atoms): 30 min on 16 vCPUs (AMD EPYC).", "The learned potential PET-MAD, finite-difference Hessian to precondition DFT's steps, 4 runs (85 atoms): 1.7 to 1.9 min each on 4 vCPUs (AMD EPYC), summing to 7.0 min.", "r²SCAN single point, 5 runs (85 atoms, 1 k-point, charged cell): 25 to 30 s each on 4 vCPUs (AMD EPYC), summing to 2.3 min.", "Together these used 10 vCPU-hours."]}}